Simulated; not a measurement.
{"material": "amorphous C₄₆Si₃₅B₁₁N₈ at 2.866 g/cm³", "nominal_atomic_percent": {"B": 11.0, "C": 46.0, "N": 8.0, "Si": 35.0}, "how_its_cells_were_made": "Learned potentials (NEPs) cooled 6 melts of about 100 atoms (starting temperature 3700 to 4600 K) at 9.2 to 32 K/ps, at the stated density. Of several coolings of each, the amorphous one of lowest energy was annealed by the learned potential PET-MAD. The amorphous ones were 5 from NEP89 and 1 from the NEP fitted to PBEsol. VASP, in r²SCAN+rVV10 without spin, then relaxed each glass's atoms at 0 K. Springs hindered gas molecules from forming while it was hot. The density is an input. So fast a quench leaves far more dangling bonds than a real film has, and the composition may really crystallise or unmix.", "cell": "Number 1 of 6. One cell's values scatter about the glass's.", "atoms_in_the_cell": {"B": 10, "C": 45, "N": 8, "Si": 34}, "structure": {"method": "A learned potential's quench, last relaxed in r²SCAN+rVV10 by our DFT code.", "cubic_cell_side_angstrom": 9.98, "positions_angstrom": {"B": [[4.61, 8.17, 5.81], [9.15, 7.73, 3.09], [4.55, 7.42, 3.88], [7.2, 1.65, 8.03], [2.89, 2.84, 5.18], [8.77, 5.01, 8.2], [9.51, 3.91, 7.22], [7.56, 5.84, 9.92], [5.28, 2.76, 9.77], [1.78, 8.74, 7.47]], "C": [[5.03, 7.95, 2.49], [3.43, 7.2, 4.94], [6.75, 2.56, 9.17], [8.09, 8.02, 0.9], [2.45, 0.15, 7.2], [0.15, 7.1, 4.08], [6.75, 2.87, 4.86], [7.68, 7.18, 3.47], [8.73, 6.81, 0.3], [6.6, 5.42, 1.13], [4.72, 0.01, 9.44], [6.96, 8.29, 4.21], [6.94, 3.97, 1.92], [5.11, 7.82, 7.44], [6.23, 0.93, 7.0], [6.07, 3.73, 6.15], [5.83, 7.58, 4.88], [0.04, 6.66, 9.77], [4.33, 1.8, 4.83], [2.19, 8.19, 8.84], [1.98, 9.6, 4.19], [2.71, 4.35, 4.62], [3.3, 2.83, 6.96], [5.51, 5.12, 5.81], [9.37, 9.66, 8.8], [5.4, 2.45, 4.12], [2.89, 5.65, 7.5], [0.04, 4.96, 6.18], [2.01, 0.41, 0.78], [9.15, 8.71, 1.84], [7.28, 0.79, 1.15], [0.16, 5.45, 8.93], [4.57, 2.14, 1.1], [4.83, 4.11, 9.13], [7.35, 5.56, 8.4], [0.28, 2.68, 7.82], [7.53, 5.9, 4.38], [9.15, 0.42, 6.01], [1.17, 7.65, 9.92], [6.26, 6.13, 5.11], [4.57, 9.21, 2.23], [7.25, 9.63, 4.08], [0.92, 7.8, 6.6], [9.65, 4.14, 3.38], [1.37, 2.25, 5.2]], "N": [[4.25, 4.62, 2.16], [8.19, 7.49, 6.58], [9.56, 1.29, 3.13], [2.23, 3.33, 9.64], [3.82, 6.59, 0.23], [9.5, 2.9, 0.73], [1.92, 2.93, 2.28], [1.8, 5.78, 2.11]], "Si": [[0.87, 3.98, 4.89], [6.37, 4.06, 8.07], [1.67, 7.87, 4.84], [4.93, 2.2, 6.54], [0.49, 0.82, 4.59], [2.7, 4.43, 2.79], [9.02, 6.37, 5.45], [8.29, 0.2, 2.62], [3.22, 4.01, 8.33], [9.12, 1.25, 7.75], [7.76, 4.15, 3.66], [6.68, 6.82, 7.19], [0.53, 3.57, 9.43], [5.36, 0.49, 1.08], [3.66, 7.07, 8.51], [7.71, 9.45, 9.68], [7.34, 0.89, 5.46], [0.24, 5.77, 2.74], [4.81, 5.26, 0.64], [0.21, 2.72, 2.34], [2.67, 9.32, 2.35], [2.45, 7.14, 1.23], [2.69, 2.18, 0.92], [7.73, 2.61, 0.75], [3.5, 0.02, 5.41], [1.76, 1.87, 6.96], [9.32, 8.77, 6.99], [3.6, 5.53, 5.75], [5.26, 3.24, 2.41], [0.44, 9.31, 0.42], [3.0, 9.85, 9.14], [6.68, 7.15, 1.93], [5.82, 9.45, 8.17], [1.1, 6.01, 7.34]]}}, "density": {"method": "It's an input.", "g_per_cm3": 2.87}, "pressure": {"method": "The static pressure at that density, in r²SCAN+rVV10 by our DFT code.", "known_error": "It was within 1.5 GPa of VASP's in 19 films. It depends on the quench, and isn't a prediction of a deposited film's stress.", "gpa": -2.0}, "thermal_conductivity": {"method": "Calculated by the harmonic theory of Allen and Feldman, in r²SCAN+rVV10 without spin, by our plane-wave PAW DFT code. That relaxed the cell's atoms again at its volume, to 0.003 eV/Å, and found its force constants by perturbation theory, at 500 eV and the k-point (¼, ¼, ¼). They were interpolated to 4×4×4 wavevectors, with the long-ranged forces of the Born charges. A mode's diffusivity sums its couplings to the others by the heat flux, and we gave that sum's delta function a Gaussian's standard deviation of 2 meV, which is four spacings of the lower half of the modes. The modes have Bose–Einstein statistics, and the structure is frozen at every temperature. Anharmonicity, the long free paths of sound waves, any electrons' heat and a film's interfaces are left out.", "known_error": "It failed its check, and can read far too low. For 17 films of silicon nitride, silicon and carbon at room temperature, it gave a median 0.7 of the measured value, and 0.4 to 1.0 for eight in ten. It told them apart no better than one constant does. Hydrogenated silicon came out at a third of the measured value, and a bulk diamond-like carbon at under a tenth. Three carbon films read 0.8 to 1.5 at room temperature, and 0.4 to 0.9 at 100 K.", "cautions": ["Some of these results are doubtful; see the notes after them."], "at_300_k_w_per_m_k": 1.46, "along_x_y_and_z_at_300_k_w_per_m_k": [1.55, 1.39, 1.42], "by_temperature_w_per_m_k": {"100 K": 0.537, "150 K": 0.884, "200 K": 1.14, "250 K": 1.32, "300 K": 1.46, "400 K": 1.62, "500 K": 1.72, "600 K": 1.77}, "notes_on_the_results": {"cautions": ["In this cell, halving or doubling the Gaussian changes the value at 300 K by 12%.", "In this cell, halving or doubling the Gaussian changes the value at 100 K by 26%."]}}, "dielectric_response": {"method": "Perturbation theory in r²SCAN+rVV10 by our DFT code, on a shifted 2×2×2 mesh, with the ions' part from the harmonic modes at Γ. One soft mode can dominate that part in a cell.", "known_error": "These weren't checked against measurements, and defect levels in a quenched cell's gap can inflate them. In 16 cells the electronic constant was a median 7% above that of a method in VASP, and the static one 11%.", "electronic_dielectric_constant": 9.0, "static_dielectric_constant": 13.8, "mean_born_charges_e": {"B": 1.23, "C": -1.91, "N": -2.92, "Si": 2.86}}, "run_times": ["r²SCAN+rVV10 relaxation, perturbation theory with a field and Allen–Feldman sums in our DFT code (97 atoms): 539 s on 16 vCPUs (AMD EPYC)."]}